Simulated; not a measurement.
{"formula": "Sn2SeS", "space_group": "Pmn2_1", "property": "Seebeck coefficient against doping and temperature", "of": {"carriers": "holes"}, "method": {"name": "Boltzmann equation at a constant relaxation time, on HSE06's bands with spin–orbit coupling, as our own script fitted them to its levels and r²SCAN's", "program": "The DFT code and BoltzTraP2 26.3.1", "known_error": "In our tests on 16 doped crystals with gaps under 1 eV in r²SCAN, it missed 66 measured coefficients by 20 μV/K in the median, and nine in ten by under 70. Our checks add no k-points between the lines that a note describes, so a value can occasionally be off by several times what they show, above all where many bands cross near an edge, as in a supercell."}, "notes": ["Each mass is that of one parabolic band with as many holes and the same conductivity or Seebeck coefficient. Those are of the holes alone, and count the undoped crystal's own among them.", "While one sign of carrier conducts, the coefficient depends on how the relaxation time changes with energy, and not on its length. The second set of values has scattering in proportion to the density of states, which in doped crystals missed measurements by more, nearly always falling short, and sometimes had the wrong sign.", "The highest power factor is sought among the dopings of 10¹⁷ to 10²¹ per cm³ that give the coefficient the carriers' own sign, and leave the Fermi level within 0.5 eV of the gap.", "Doping only moves the Fermi level in the static crystal's bands, which is crude at 10²¹ per cm³. Phonon drag and polarons are left out, and whether the crystal can be so doped or so heated isn't calculated."], "caution": "Some of these results are doubtful; see the notes after them.", "structure": {"cell": {"a": 4.038, "b": 11.342, "c": 4.524}, "sites": [["Sn", "2a", 0, 0.1278, 0], ["Sn", "2a", 0, 0.6364, 0.2549], ["Se", "2a", 0, 0.3952, 0.349], ["S", "2a", 0, 0.9019, 0.8756]], "relaxed_in": "r²SCAN+rVV10", "starting_structure": "a calculated one from the Open Quantum Materials Database"}, "values": {"net_doping_per_cm3": [1e+18, 1e+19, 1e+20, 1e+21], "seebeck_coefficient_microvolt_per_K": {"300 K": [496, 298, 107, 23], "600 K": [566, 368, 177, 51], "900 K": [577, 416, 224, 80]}, "seebeck_coefficient_with_scattering_by_density_of_states_microvolt_per_K": {"300 K": [476, 279, 86, -8], "600 K": [540, 342, 149, -4], "900 K": [485, 380, 186, 11]}, "seebeck_coefficient_by_axis_microvolt_per_K": {"a": {"300 K": [501, 303, 116, 20], "600 K": [572, 374, 181, 46], "900 K": [594, 418, 224, 76]}, "b": {"300 K": [null, null, null, 65], "600 K": [null, null, null, 120], "900 K": [362, 580, 382, 160]}, "c": {"300 K": [489, 290, 93, 21], "600 K": [553, 355, 163, 43], "900 K": [562, 403, 211, 68]}}, "conductivity_over_relaxation_time_1e18_per_ohm_m_s": {"300 K": [0.075, 0.74, 6.8, 44], "600 K": [0.065, 0.65, 6.1, 43], "900 K": [0.06, 0.58, 5.5, 40]}, "conductivity_over_relaxation_time_by_axis_1e18_per_ohm_m_s": {"a": {"300 K": [0.13, 1.3, 13, 83], "600 K": [0.12, 1.2, 12, 80], "900 K": [0.11, 1.1, 11, 75]}, "b": {"300 K": [null, null, null, 9.4], "600 K": [null, null, null, 9.7], "900 K": [0.0046, 0.035, 0.41, 9.7]}, "c": {"300 K": [0.09, 0.89, 7.7, 41], "600 K": [0.072, 0.71, 6.4, 39], "900 K": [0.063, 0.6, 5.6, 36]}}, "undoped_seebeck_coefficient_microvolt_per_K": {"600 K": -221, "900 K": -178}, "undoped_seebeck_coefficient_with_scattering_by_density_of_states_microvolt_per_K": {"600 K": -661, "900 K": -413}, "undoped_seebeck_coefficient_by_axis_microvolt_per_K": {"a": {"600 K": -5, "900 K": 39}, "b": {"600 K": -976, "900 K": -741}, "c": {"600 K": -246, "900 K": -197}}, "undoped_conductivity_over_relaxation_time_1e18_per_ohm_m_s": {"600 K": 0.00041, "900 K": 0.019}, "undoped_conductivity_over_relaxation_time_by_axis_1e18_per_ohm_m_s": {"a": {"600 K": 0.00061, "900 K": 0.027}, "b": {"600 K": 0.00016, "900 K": 0.0096}, "c": {"600 K": 0.00047, "900 K": 0.02}}, "undoped_carriers_of_each_sign_per_cm3": {"600 K": 2400000000000000.0, "900 K": 1.2e+17}, "fermi_level_below_the_valence_band_top_eV": {"300 K": [-0.09, -0.03, 0.06, 0.36], "600 K": [-0.23, -0.11, 0.03, 0.34], "900 K": [-0.39, -0.21, -0.01, 0.31]}, "conductivity_mass_in_electron_masses": {"300 K": [0.38, 0.38, 0.42, 0.64], "600 K": [0.43, 0.44, 0.46, 0.66], "900 K": [0.49, 0.49, 0.51, 0.7]}, "seebeck_mass_in_electron_masses": {"300 K": [1.0, 1.0, 0.84, 0.78], "600 K": [0.88, 0.88, 0.84, 0.86], "900 K": [0.85, 0.85, 0.84, 0.93]}, "highest_power_factor_over_relaxation_time_1e10_W_per_m_K2_s": {"300 K": 9.4, "600 K": 19, "900 K": 31}, "doping_at_that_power_factor_per_cm3": {"300 K": 4e+19, "600 K": 1e+20, "900 K": 2e+20}, "seebeck_coefficient_at_that_power_factor_microvolt_per_K": {"300 K": 174, "600 K": 162, "900 K": 156}, "gap_of_these_bands_eV": 1.01}, "ground_state": {"method": "r²SCAN+rVV10", "program": "dft", "energy_above_hull_meV_per_atom": 5, "magnetic_order": "none"}, "notes_on_the_results": {"notes": ["The bands are r²SCAN's, corrected by a fit to HSE06's own levels at 46 k-points. Near the edges the fit misses a point that is left out of it by about 3 meV, on average.", "The bands have a gap of 1.01 eV, against a gap of 0.86 eV in r²SCAN with spin–orbit coupling.", "Within 0.3 eV of their top, the valence bands have maxima at a point near k = (0, 0.44, 0.43) (2 valleys) and at the zone-boundary point k = (0, 0.5, 0.5) (one valley, in one spin–orbit branch, 0.11 eV lower). Here k is in the reciprocal axes of the conventional cell. Valleys with a barrier of under 15 meV between them count as one. Where the coupling parts the spins, a valley that is named for a point may lie beside it. Where two bands cross, the interpolation can make the crossing look like a valley.", "The sums count the calculated bands' states within 1.2 eV of the band edges, with BoltzTraP2's limit on the Fermi function's argument (fd._FD_XMAX) set to 60. For the second set, our script finds the mean squared velocity at each energy in bins of 0.005 meV, on up to eight randomly shifted k-meshes.", "BoltzTraP2 interpolated the bands from 1,107 k-points that symmetry leaves distinct, and misses further points near the edges by about 5 meV. The crystal's lattice planes lie up to 11.3 Å apart, so each k-point near a band edge was put on a line of 12 across the zone, at right angles to those planes. As a check, the sums were repeated with lines of half as many, and with a Fourier series that is smoother from one line to the next, each time with other random shifts. That changes the given tables of Seebeck coefficients and conductivities by 2% or less, with a coefficient's size taken as at least 86 μV/K and at most 500. The values along an axis are null wherever it conducts under 2% as well as the best, since the fit's errors of a few meV can exceed the bands' own dispersion along it.", "The undoped crystal's own electrons and holes change the coefficient by 10 μV/K or more up to 10¹⁸ per cm³ at 900 K, and the second set's often at heavier doping and lower temperature too. Those values hang on the gap, and on giving electrons and holes the same relaxation time.", "The undoped values hang on the gap, and the coefficient above all on the assumption that electrons and holes have the same relaxation time. At 600 K they hold only for a perfect crystal, since a real one's defects can outnumber so few carriers. At 300 K so few carriers cross the gap that they aren't given.", "The values without an axis are for grains of all orientations side by side. It can conduct under 5% as well along b as it does at best, so the coefficient there is of little use, and a few carriers of the other sign can set it.", "The remaining notes are on the crystal's structure and ground state.", "At its size, the gap in r²SCAN+rVV10 is typically 20 to 40% too narrow, by our tests, and can be under half the real one."]}, "run_times": {"this_property": ["r²SCAN single point, 2 runs (8 atoms): 11 s (50 k-points) and 19 s (192 k-points) on 4 vCPUs (AMD EPYC).", "r²SCAN single point with band energies, 4 runs (8 atoms, 50 k-points): from 8 s (bands at 41 k-points) to 15 s (bands at 30 k-points) on 4 vCPUs (AMD EPYC), summing to 50 s.", "r²SCAN+SOC single point with band energies, 7 runs (8 atoms, 50 k-points): from 12 s (bands at 11 k-points) to 2.1 min (bands at 127 k-points) on 16 vCPUs (Intel Xeon), summing to 6.0 min.", "r²SCAN+SOC single point with band energies, 2 runs (8 atoms, 50 k-points): 39 s (bands at 5 k-points) and 40 s (bands at 8 k-points) on 4 vCPUs (Intel Xeon).", "Gaussian-process model of a hybrid's correction to the bands, 3 runs: 2 s each on 4 vCPUs (AMD EPYC), summing to 6 s.", "HSE06+SOC single point with band energies, 2 runs (8 atoms, 18 k-points, light settings): 2.4 min (bands at 17 k-points) and 3.6 min (bands at 21 k-points) on 16 vCPUs (Intel Xeon).", "r²SCAN+SOC single point with band energies, 5 runs (8 atoms, 50 k-points): from 78 s (bands at 127 k-points) to 92 s (bands at 128 k-points) on 16 vCPUs (Intel Xeon), summing to 7.2 min.", "BoltzTraP2, band interpolation and Boltzmann transport, 3 runs (8 atoms, 16 bands): from 38 s to 78 s (both of those: 1,107 irreducible k-points) on 4 vCPUs (AMD EPYC), summing to 2.9 min.", "BoltzTraP2, band interpolation and search for valleys (8 atoms, 16 bands, 474 irreducible k-points): 21 s on 4 vCPUs (AMD EPYC).", "Together these used 5.5 vCPU-hours."]}}